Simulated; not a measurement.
{"formula": "Cs2Sr2(CO3)3", "space_group": "I2_13", "property": "Raman spectrum", "method": {"name": "harmonic modes at Γ, from force constants, Born charges and Raman tensors by perturbation theory in r²SCAN, with Placzek's formula for a powder's areas at 532 nm and 300 K, off resonance", "program": "The DFT code, with our own scripts for the modes, their symmetries and their areas", "known_error": "In our tests on 40 insulators, half of 110 measured Raman lines were met within 1.4%, and nine in ten within 7%; the line of largest area was the one that is measured strongest in 8 of 10 crystals (whose spectra we took from memory), and no efficiency was set against a measured one."}, "notes": ["Strongest means of largest area. Widths aren't calculated, and a narrow line may stand taller.", "Only a few kinds of bond are examined in naming a mode's motion, so it may also stretch others.", "The remaining notes are on the crystal's structure and ground state.", "The gap in r²SCAN is typically 20 to 30% too narrow, by our tests."], "caution": "Some of these results are doubtful; see the notes after them.", "structure": {"cell": {"a": 10.058}, "sites": [["Cs", "8a", 0.305, 0.305, 0.305], ["Sr", "8a", 0.0468, 0.0468, 0.0468], ["C", "12b", 0.3448, 0, 0.25], ["O", "12b", 0.4732, 0, 0.25], ["O", "24c", -0.0037, 0.3612, 0.2818]], "relaxed_in": "r²SCAN", "starting_structure": "a calculated one from the Materials Project"}, "values": {"lines_allowed_by_symmetry": 38, "strongest_line_cm-1": 1084, "strongest_line_percent_of_area": 26, "strongest_line_efficiency_1e-9_per_cm_per_sr": 34, "total_efficiency_1e-9_per_cm_per_sr": 130, "lines": [{"frequency_cm-1": 32, "symmetry": "T", "area_percent_of_strongest": null, "kinetic_energy_and_motion": "O 45%, Cs 43%"}, {"frequency_cm-1": 43, "symmetry": "T", "area_percent_of_strongest": null, "kinetic_energy_and_motion": "O 42%, Sr 31%, Cs 24%"}, {"frequency_cm-1": 70, "symmetry": "A", "area_percent_of_strongest": 5, "kinetic_energy_and_motion": "Cs 80%, O 15%"}, {"frequency_cm-1": 71, "symmetry": "T", "area_percent_of_strongest": "<1", "kinetic_energy_and_motion": "Cs 79%"}, {"frequency_cm-1": 78, "symmetry": "E", "area_percent_of_strongest": 5, "kinetic_energy_and_motion": "Cs 96%"}, {"frequency_cm-1": 80, "symmetry": "T", "area_percent_of_strongest": 6, "kinetic_energy_and_motion": "Cs 57%, O 22%, Sr 16%"}, {"frequency_cm-1": 81, "symmetry": "T", "area_percent_of_strongest": 2, "kinetic_energy_and_motion": "O 48%, Sr 28%, Cs 22%"}, {"frequency_cm-1": 87, "symmetry": "A", "area_percent_of_strongest": 1, "kinetic_energy_and_motion": "Sr 66%, O 18%"}, {"frequency_cm-1": 114, "symmetry": "T", "area_percent_of_strongest": 91, "kinetic_energy_and_motion": "O 56%, Sr 34%"}, {"frequency_cm-1": 124, "symmetry": "T", "area_percent_of_strongest": "<1", "kinetic_energy_and_motion": "O 67%, Sr 16%"}, {"frequency_cm-1": 132, "symmetry": "E", "area_percent_of_strongest": 10, "kinetic_energy_and_motion": "Sr 53%, O 43%"}, {"frequency_cm-1": 138, "symmetry": "T", "area_percent_of_strongest": "<1", "kinetic_energy_and_motion": "O 82%; turns CO₃ groups"}, {"frequency_cm-1": 151, "symmetry": "T", "area_percent_of_strongest": "<1", "kinetic_energy_and_motion": "O 65%, Sr 23%"}, {"frequency_cm-1": 154, "symmetry": "A", "area_percent_of_strongest": 4, "kinetic_energy_and_motion": "O 69%, Sr 24%; turns CO₃ groups"}, {"frequency_cm-1": 160, "symmetry": "T", "area_percent_of_strongest": 4, "kinetic_energy_and_motion": "O 57%, Sr 36%"}, {"frequency_cm-1": 164, "symmetry": "T", "area_percent_of_strongest": 99, "kinetic_energy_and_motion": "O 87%; turns CO₃ groups"}, {"frequency_cm-1": 173, "symmetry": "E", "area_percent_of_strongest": 5, "kinetic_energy_and_motion": "O 76%"}, {"frequency_cm-1": 182, "symmetry": "T", "area_percent_of_strongest": 1, "kinetic_energy_and_motion": "O 75%; shifts CO₃ groups"}, {"frequency_cm-1": 196, "symmetry": "A", "area_percent_of_strongest": "<1", "kinetic_energy_and_motion": "O 75%, C 17%; shifts CO₃ groups"}, {"frequency_cm-1": 204, "symmetry": "T", "area_percent_of_strongest": 2, "kinetic_energy_and_motion": "O 65%, Sr 20%, C 15%; shifts CO₃ groups"}, {"frequency_cm-1": 206, "symmetry": "E", "area_percent_of_strongest": "<1", "kinetic_energy_and_motion": "O 59%, Sr 32%"}, {"frequency_cm-1": 229, "symmetry": "T", "area_percent_of_strongest": "<1", "kinetic_energy_and_motion": "O 83%"}, {"frequency_cm-1": 241, "symmetry": "T", "area_percent_of_strongest": 12, "kinetic_energy_and_motion": "O 79%"}, {"frequency_cm-1": 699, "symmetry": "T", "area_percent_of_strongest": "<1", "kinetic_energy_and_motion": "O 93%; bends CO₃ groups"}, {"frequency_cm-1": 700, "symmetry": "E", "area_percent_of_strongest": 8, "kinetic_energy_and_motion": "O 93%; bends CO₃ groups"}, {"frequency_cm-1": 701, "symmetry": "A", "area_percent_of_strongest": "<1", "kinetic_energy_and_motion": "O 93%; bends CO₃ groups"}, {"frequency_cm-1": 703, "symmetry": "T", "area_percent_of_strongest": 2, "kinetic_energy_and_motion": "O 92%; bends CO₃ groups"}, {"frequency_cm-1": 705, "symmetry": "T", "area_percent_of_strongest": 3, "kinetic_energy_and_motion": "O 92%; bends CO₃ groups"}, {"frequency_cm-1": 872, "symmetry": "T", "area_percent_of_strongest": "<1", "kinetic_energy_and_motion": "C 82%, O 18%; bends CO₃ groups"}, {"frequency_cm-1": 875, "symmetry": "T", "area_percent_of_strongest": "<1", "kinetic_energy_and_motion": "C 82%, O 18%; bends CO₃ groups"}, {"frequency_cm-1": 1081, "symmetry": "T", "area_percent_of_strongest": "<1", "kinetic_energy_and_motion": "O 100%; stretches C–O symmetrically"}, {"frequency_cm-1": 1084, "symmetry": "A", "area_percent_of_strongest": 100, "kinetic_energy_and_motion": "O 100%; stretches C–O symmetrically"}, {"frequency_cm-1": 1085, "symmetry": "E", "area_percent_of_strongest": 8, "kinetic_energy_and_motion": "O 100%; stretches C–O symmetrically"}, {"frequency_cm-1": 1422, "symmetry": "T", "area_percent_of_strongest": "<1", "kinetic_energy_and_motion": "C 72%, O 28%; stretches C–O antisymmetrically"}, {"frequency_cm-1": 1423, "symmetry": "E", "area_percent_of_strongest": 4, "kinetic_energy_and_motion": "C 72%, O 28%; stretches C–O antisymmetrically"}, {"frequency_cm-1": 1439, "symmetry": "T", "area_percent_of_strongest": "<1", "kinetic_energy_and_motion": "C 73%, O 27%; stretches C–O antisymmetrically"}, {"frequency_cm-1": 1459, "symmetry": "A", "area_percent_of_strongest": 2, "kinetic_energy_and_motion": "C 71%, O 29%; stretches C–O antisymmetrically"}, {"frequency_cm-1": 1486, "symmetry": "T", "area_percent_of_strongest": 10, "kinetic_energy_and_motion": "C 72%, O 28%; stretches C–O antisymmetrically"}], "optical_modes_by_where_symmetry_allows_them": {"Raman": "7A + 7E", "Raman and infrared": "24T"}, "mean_electronic_permittivity": 2.64}, "ground_state": {"method": "r²SCAN", "program": "dft", "energy_above_hull_meV_per_atom": 2, "magnetic_order": "none"}, "notes_on_the_results": {"notes": ["Its lines under 50 cm⁻¹ aren't counted among the strongest, in the shares or in the efficiencies. They lie close to the laser's own line, and their areas go nearly as the inverse square of an unsure frequency. As calculated, and in percent of the strongest line above 50 cm⁻¹, those areas are 6 at 32 and under 1 at 43 cm⁻¹.", "The line at 164 cm⁻¹ is 99% as strong as the strongest, so a small error could make them change places.", "In the vibration at 1084 cm⁻¹, with the largest move of an atom taken as 0.1 Å, the first-order changes of length include +0.10 to +0.11 Å for C–O (1.29 Å long), −0.08 to +0.01 Å for Sr–O (2.57 to 3.03 Å long, and changing most at 2.57) and −0.07 to +0.05 Å for Cs–O (3.02 to 3.55 Å long, and changing most at 3.02).", "For the three strongest lines above 50 cm⁻¹, the sites with at least 15% of the kinetic energy are: O2 (66%) and O1 (34%) in the A line at 1084 cm⁻¹; O2 (63%) and O1 (24%) in the T line at 164 cm⁻¹; O1 (36%), Sr (34%) and O2 (20%) in the T line at 114 cm⁻¹. An element's sites are numbered in the structure's order.", "The polar mode at 32 cm⁻¹ is so soft that a small error in the forces would move it far.", "Polar modes are given at their transverse frequencies, with only the Raman area that is scattered within about 15 cm⁻¹ of those. Their longitudinal and oblique waves scatter at other frequencies, up to 1496 cm⁻¹, and are left out of the lines, the total and the shares.", "A separate calculation of its harmonic spectrum, by frozen waves, found no imaginary mode at its own wavevectors."]}, "run_times": {"this_property": ["r²SCAN DFPT Γ-point phonons, permittivity and Born charges with their ground state (32 atoms, 3×3×3 k-mesh, further k-points of its own for the field's response): 84 s on 16 vCPUs (AMD EPYC).", "r²SCAN DFPT Raman tensors and χ⁽²⁾ with their ground state (32 atoms, 2×2×2 k-mesh, further k-points of its own for the field's response): 50 s on 16 vCPUs (AMD EPYC).", "Together these used 36 vCPU-minutes."]}}